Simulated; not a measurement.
{"formula": "MnCu4Au", "space_group": "Cmmm", "property": "altermagnetism and spin splitting", "method": {"name": "r²SCAN", "program": "dft", "known_error": "Its classing of a given order agreed with a second analysis for all 137 antiferromagnets in our tests, so it is as sure as the calculated order and structure."}, "notes": ["The values leave out spin–orbit coupling.", "The remaining notes are on the crystal's structure and ground state.", "r²SCAN can give a metal moments that are too large, or that the real one lacks, and can choose the wrong order."], "structure": {"cell": {"a": 3.77, "b": 10.951, "c": 3.806}, "sites": [["Mn", "2a", 0, 0, 0], ["Cu", "4i", 0, 0.3253, 0], ["Cu", "4j", 0, 0.175, 0.5], ["Au", "2c", 0.5, 0, 0.5]], "relaxed_in": "r²SCAN", "starting_structure": "a calculated one from the Alexandria database"}, "values": {"is_altermagnet": false, "largest_spin_moment_within_a_sphere_μB": 4.07}, "ground_state": {"method": "r²SCAN", "program": "dft", "energy_above_hull_meV_per_atom": 48, "magnetic_order": "antiferromagnetic"}, "notes_on_the_results": {"notes": ["In the calculated order, spins are parallel out to 3.77 Å, and opposed in all of the Mn–Mn pairs at 3.81 Å and in all at 5.36 Å. The real crystal's pattern can be another.", "It isn't an altermagnet, since a translation takes one spin's atoms to the other's, which makes the two spins' bands the same at every k-point. None of the orders that were searched is one."]}}